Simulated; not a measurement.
{"formula": "RbAcMo2O8", "space_group": "P4/nnc", "property": "electric field gradients and quadrupole couplings", "method": {"name": "r²SCAN", "program": "our DFT code", "known_error": "In our tests on 74 crystals, 83 quadrupole couplings of various elements lay typically 10% from the measured ones, and within 25% four times in five, though small ones can be far off."}, "notes": ["The gradients are for atoms at rest. Vzz is the tensor's principal value of largest size. A coupling is the size of eQVzz/h, for the isotope's tabulated quadrupole moment Q (Stone, IAEA, INDC(NDS)-0833, 2021).", "We haven't compared a gradient at Ac with measurement, so the known error doesn't cover it.", "The values leave out spin–orbit coupling.", "The remaining notes are on the crystal's structure and ground state.", "In a wide-gap oxide of Ti, V, Nb, Ta, Mo or W, the gap in r²SCAN is typically 0 to 15% below the measured edge of absorption, by our tests."], "caution": "Some of these results are doubtful; see the notes after them.", "structure": {"origin_choice": 2, "cell": {"a": 6.457, "c": 9.887}, "sites": [["Rb", "2a", 0.25, 0.25, 0.25], ["Ac", "2b", 0.25, 0.25, 0.75], ["Mo", "4d", 0.25, 0.75, 0], ["O", "16k", 0.0652, 0.6314, 0.1073]], "relaxed_in": "r²SCAN", "starting_structure": "a guess, made by putting other elements into another crystal's structure, and relaxing or resizing it with learned potentials"}, "values": {"sites": {"Rb": {"Vzz_1e21_V_per_m2": 3.96, "asymmetry": 0.0, "Vzz_axis": "along c", "isotope": "87Rb", "quadrupole_coupling_size_MHz": 12.8, "highest_NQR_line_MHz": 6.4}, "Ac": {"Vzz_1e21_V_per_m2": 17.3, "asymmetry": 0.0}, "Mo": {"Vzz_1e21_V_per_m2": -4.89, "asymmetry": 0.0, "isotope": "95Mo", "quadrupole_coupling_size_MHz": 2.6, "highest_NQR_line_MHz": 0.781}, "O": {"Vzz_1e21_V_per_m2": 2.28, "asymmetry": 0.82, "isotope": "17O", "quadrupole_coupling_size_MHz": 1.41, "highest_NQR_line_MHz": 0.385}}}, "ground_state": {"method": "r²SCAN", "program": "our DFT code", "energy_above_hull_meV_per_atom": 0, "magnetic_order": "none"}, "notes_on_the_results": {"notes": ["Where the asymmetry is near 1, Vzz's sign and axis say little.", "The remaining notes are on the crystal's structure and ground state.", "An estimate puts this formula's other structure higher. It rests on a stored DFT result in VASP's r²SCAN, shifted by a fit to the scale of our DFT code's r²SCAN. Only the shift depends on a structure that a learned potential relaxed."]}, "run_times": {"this_property": ["Our DFT code, r²SCAN single point with electric field gradients (24 atoms, 96 k-points): 35 s on 4 vCPUs (Intel Xeon)."]}}